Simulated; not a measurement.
{"formula": "GdCd4O(BO3)3", "space_group": "Cm", "property": "relaxed structure and ground state", "method": {"name": "PBEsol", "program": "dft", "in_general": "The crystal is relaxed with density functional theory in a plane-wave PAW code, using PBEsol, a GGA functional, with spin. DFT starts from a learned potential's guess (PET-MAD or PET-OMat) where that lies near the starting structure, and from the starting structure too where the guess goes far. A few collinear magnetic orders are tried wherever a moment survives, and the relaxation keeps the starting symmetry unless such an order lowers it. All this is at 0 K, for perfectly ordered crystals, without zero-point energy, spin–orbit coupling, a Hubbard U or long-range dispersion forces."}, "structure": {"cell": {"a": 7.901, "b": 15.649, "c": 3.519, "beta": 100.01}, "sites": [["Gd", "2a", 0.0025, 0, -0.0076], ["Cd", "4b", 0.1444, 0.3875, 0.3367], ["Cd", "4b", 0.2677, 0.1846, 0.6352], ["B", "2a", 0.3748, 0, 0.7082], ["B", "4b", 0.459, 0.3036, 0.0911], ["O", "2a", 0.1998, 0, 0.5813], ["O", "2a", 0.8232, 0, 0.4204], ["O", "4b", 0.0982, 0.1428, 0.0705], ["O", "4b", 0.2974, 0.3249, 0.8969], ["O", "4b", 0.4615, 0.077, 0.7707], ["O", "4b", 0.4826, 0.2325, 0.3241]], "relaxed_in": "PBEsol", "starting_structure": "a measured one from the Crystallography Open Database", "before_relaxation": {"space_group": "Cm", "cell": {"a": 7.992, "b": 15.777, "c": 3.494, "beta": 100.22}, "sites": [["Gd", "2a", 0, 0, 0], ["Cd", "4b", 0.1487, 0.3878, 0.3389], ["Cd", "4b", 0.2664, 0.1782, 0.6449], ["B", "2a", 0.3818, 0, 0.7086], ["B", "4b", 0.4558, 0.3014, 0.0906], ["O", "2a", 0.2108, 0, 0.5966], ["O", "2a", 0.8248, 0, 0.4146], ["O", "4b", 0.094, 0.1472, 0.0786], ["O", "4b", 0.2939, 0.3209, 0.8846], ["O", "4b", 0.4627, 0.0771, 0.7616], ["O", "4b", 0.4752, 0.2303, 0.2996]]}}, "values": {"volume_Å3_per_atom": 11.9, "density_g_per_cm3": 6.2, "formation_energy_eV_per_atom": -2.046, "band_gap_eV": 2.02, "least_direct_gap_eV": 2.19, "magnetic_order": "antiferromagnetic", "net_spin_moment_μB_per_formula_unit": 0.0, "largest_atomic_spin_moment_μB": 6.77}, "measured": ["Measured at an unlisted temperature: a = 7.992 Å, b = 15.777 Å, c = 3.494 Å and β = 100.22° (Zou et al., Journal of Materials Chemistry, 2012; COD 7208618). The relaxed volume is 1.2% smaller. In the measured cell, the relaxed fractional coordinates put every atom within 0.11 Å of its measured place."], "notes_on_the_results": {"notes": ["Relaxed GdCd₄O(BO₃)₃: space group Cm, 18 atoms in the primitive cell, 11.90 Å³ per atom, 6.20 g/cm³", "Neighbours: Gd has 6 O at 2.24 to 2.37 Å [GdO₆ octahedron, angles 75 to 104°; 2 more O at 3.17 Å]. Cd1 has 6 O at 2.24 to 2.34 Å [CdO₆ octahedron, angles 78 to 102°]. Cd2 has 7 O (5 at 2.27 to 2.38 and 2 at 2.66 to 2.81 Å) [1 more O at 2.94 Å]. B1 and B2 have 3 O at 1.37 to 1.40 Å. O1 has 1 B at 1.38 Å and 2 Gd at 2.30 and 2.37 Å. O2 has 2 Gd at 2.24 and 2.25 Å and 2 Cd at 2.24 Å. O3 has 1 B at 1.40 Å, 2 Cd at 2.29 and 2.30 Å and 1 Gd at 2.36 Å. O4 and O5 have 1 B at 1.38 to 1.39 Å and 3 Cd at 2.27 to 2.38 Å. O6 has 1 B at 1.37 Å and 4 Cd (2 at 2.27 to 2.30 and 2 at 2.66 to 2.81 Å). The shortest Cd–B distance is 2.74 Å, Cd–Cd 3.43 Å, Gd–Gd 3.52 Å and Gd–Cd 3.71 Å.", "Formation energy: −2.046 eV per atom, from hcp Gd (space group P6_3/mmc, antiferromagnetic in PBEsol, unlike the real metal), hcp Cd (space group P6_3/mmc), α-rhombohedral B (space group R-3m) and O₂ molecules.", "Magnetism: antiferromagnetic, with no net moment. Spins are opposed in all of the Gd–Gd pairs at 3.52 Å. The spins form alternating (1 1 −1) layers, 3.3 Å apart. The moments within atomic spheres, whose radii are about 0.4 of each atom's shortest bond and so grow with it, are Gd ±6.77 μB.", "This is the lowest state found from seven collinear starts. On the structure relaxed from parallel spins, rougher runs with fewer k-points give the states these energies in meV per Gd, by the share of Gd–Gd pairs that are opposed: this order (all at 3.52 Å, all at 7.90 Å and half at 8.76 Å), −4.1; all at 3.52 Å, none at 7.90 Å and all at 8.76 Å, −4.1; all at 3.52 Å, none at 7.90 Å and none at 8.76 Å, −4.1; half at 3.52 Å, all at 7.90 Å and half at 8.76 Å, −2.1; parallel, 0. With the full k-points, and relaxed only where that promised a gain, this state lies 4.1 meV per Gd below parallel spins. This order promised next to none, so its structure is the one to which the parallel start relaxed. The list leaves out further states, from 0.0 up.", "Band gap (PBEsol): 2.02 eV, indirect. The least direct gap is 2.19 eV. That is in the zone of the magnetic cell, which is twice as large as the crystal's primitive cell and folds its bands."]}, "run_times": {"this_calculation": ["PBEsol single point, 7 runs (spin-polarised): from 9 s (18 atoms, 32 k-points, light settings) to 17 s (36 atoms, 16 k-points, light settings) on 4 vCPUs (AMD EPYC), summing to 92 s.", "PBEsol single point, 6 runs (spin-polarised): from 15 s (36 atoms, 24 k-points, light settings) to 82 s (36 atoms, 96 k-points) on 16 vCPUs, summing to 3.5 min.", "PBEsol relaxation (18 atoms, 48 k-points, spin-polarised, 7 steps): 21 s on 16 vCPUs (AMD EPYC).", "PBEsol single point with band energies, 2 runs (36 atoms, 96 k-points, spin-polarised): 87 s (bands at 14 k-points) and 2.4 min (bands at 116 k-points) on 16 vCPUs (AMD EPYC).", "Together these used 2.2 vCPU-hours."]}}